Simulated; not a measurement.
{"property": "hyperfine couplings of a paramagnetic defect, as ESR and ENDOR would see them", "host": "Hf₀.₅Zr₀.₅O₂ in hafnia's polar orthorhombic form, with Hf and Zr in alternate (001) planes", "formula": "HfZrO4", "defect": "C on a site of O next to Sr on a site of Hf", "symbol": "C_O–Sr_Hf", "charge": 1, "spin_S": "1/2", "lies_on": "site 3 of O's 4 kinds (2 Hf and 2 Zr at a mean 2.19 Å in the crystal)", "method": "Every coupling is calculated by DFT, and not measured, in the plane-wave PAW program VASP 6.6.1 (a patched build), with the tensors as in Szász, Hornos, Marsman and Gali (Phys. Rev. B 88, 075202). Each is under its method's name: the screened hybrid HSE06; DD-PBE0, an unscreened hybrid with a share of 1/ε∞ = 0.205 of exact exchange (with ε∞ from r²SCAN in our DFT code); the meta-GGA r²SCAN; or the GGA PBEsol. With less exact exchange a trapped carrier tends to spread further. The cell has 144 sites, on r²SCAN's lattice from our DFT code, with the Γ point alone, a cutoff of 400 eV and the PAW files C, Hf_sv, O, Sr_sv_GW and Zr_sv_GW. The starting structure and the spin came from an earlier search over sites, shapes and spins, in r²SCAN and HSE06 in our DFT code. HSE06 relaxed it at that spin, aiming at forces under 0.05 eV/Å. Each method was then made self-consistent at that one structure and spin, from HSE06's orbitals. The contact term includes VASP's perturbative term for the core's polarisation at C and O, which VASP finds with a GGA's potential in every method. It leaves out the frozen core's polarisation at Hf, Sr and Zr. No quadrupole coupling is given for Hf, as the field gradient there depends too much on the PAW file or on spin–orbit coupling. The calculation is scalar-relativistic, with no spin–orbit coupling, and so has no g shift and no orbital term. It has no vibrations either. Nuclear spins, moments and abundances are from EasySpin's table, after Stone (IAEA INDC(NDS)-0658 and 0650).", "lab_check": "For nuclei other than transition-metal guests' own, the method passed its check against 73 measured couplings of 45 centres: HSE06's median error in a coupling's size was 7%, with 65 within 30%. DD-PBE0's was 7%, r²SCAN's 10% and PBEsol's 19%. HSE06's median error in 16 measured quadrupole couplings' sizes was 8%, and 58 of 71 centres had the point group of their source's model. Signs weren't checked, and many of the measured values were read from abstracts or from others' tables. Another 8 measured centres have no finished calculation.", "known_error": "In tests in HSE06 on a few centres, the largest coupling of the atom with the most spin changed by up to 7% in a cell twice as large (5 centres, in SiC, AlN, Si₃N₄ and HfO₂), by up to 3% with a higher cutoff and finer grids (9 centres), and by under 1% when relaxed further (10). In the first two of those tests, weaker couplings changed by up to 11% and 6%. All of those were at the Γ point. For five more centres in smaller cells of InGaZnO₄, In₂O₃ and ZnO, three of them at a mean-value point, the higher cutoff and finer grids changed none by over 4%. In narrower gaps the spin reaches further, and the errors are larger: for Se⁺ in Si, in PBEsol, 512 sites on a mesh changed the nearest Si's coupling by about 20%, and a weaker one by over a factor of two. Each PAW file was tested on a few small radicals or free ions, against all-electron X2C in PySCF in the same functional, with the coupling's operator by our own code. Each isotope below has VASP's error in a for the worst test with s-like spin, and for the worst with pure p or d spin, whose a comes from polarisation alone, where there was such a test. Those errors are percentages of the all-electron HSE06 value, and a positive one lies on the side away from zero. With p or d spin, much of r²SCAN's and PBEsol's difference from HSE06 in a is this error in the core's treatment, so b and the atoms' spins compare the functionals more fairly. The field gradients weren't tested in that way. Quadrupole couplings of B, Zn, Ga, Ge and In may be somewhat off. Searching 61 defects again, with three times the random moves, found a lower state at 7 of their 183 stable charges (4%).", "definitions": "Couplings are for H = S·A·I, with the state's whole spin S, and include the sign of the isotope's magnetic moment. The isotropic part a is the contact term. The axial part b is half of the dipolar principal value of largest size, so an axial tensor has a + 2b along its axis and a − b across it. At g = 2, 28.0 MHz splits a line by 1 mT. Vzz is the electric field gradient's principal value of largest size, and η is |Vxx − Vyy|/|Vzz|. In the methods other than HSE06, b and Vzz are from the principal values whose axes lie nearest to HSE06's. An atom's spin is the net spin, in electrons, of all the space that is nearer to it than to any other atom, so a vacancy's is shared among its neighbours. The parts by angular momentum are those within its PAW sphere, which misses much of a diffuse orbital and can take in some of a neighbour's. Places are in Å from the defect's middle. They and the axes are in the Cartesian frame of the primitive cell below. A small v is a vacancy.", "notes": ["In the search this charge was never the lowest, at any Fermi level in the gap, so it would be seen only out of equilibrium, as after light or irradiation.", "A small a of Zr is rough, and wasn't used in finding the point group. The couplings were calculated with VASP's fine grid doubled. "], "structure_in_HSE06": {"in_words": "One C lies between the sites, with 2 O at 1.38 to 1.39 Å, 1 Zr at 2.28 Å and 2 Hf at 2.36 to 2.75 Å. One Sr lies on a 7-fold site of Hf, with 7 O at 2.26 to 3.08 Å. A 4-fold site of O is empty, 1.54 Å from the C and 2.22 Å from the Sr. Those two atoms are 3.13 Å apart.", "atoms_as_element_x_y_z_spin": ["C 0.18 -1.44 -0.19 0.56", "Sr -0.66 1.42 0.74 0.00", "O -1.08 -1.96 0.03 0.09", "O 1.08 -2.50 -0.07 0.09", "O -1.60 3.27 -0.16 0.00", "Zr -1.03 -1.00 -2.08 0.09", "O -2.11 0.23 2.09 0.00", "Hf 2.20 -0.92 0.91 0.05", "O 1.28 2.44 -0.16 0.00", "Zr 1.79 1.51 -1.88 0.00", "O 0.01 2.43 2.85 0.00", "O 0.65 0.03 -2.98 0.01", "O 0.79 -0.01 2.11 0.04", "O -2.26 0.14 -0.68 0.00", "O 2.98 0.36 -0.53 0.00", "O -0.04 -2.71 -2.59 0.01", "Hf -0.59 -3.87 0.83 0.01", "O 0.00 -2.68 2.48 0.00"]}, "spin_on_all_atoms_by_element": {"HSE06": {"C": 0.56, "Hf": 0.06, "O": 0.27, "Sr": 0.0, "Zr": 0.11}, "DD-PBE0": {"C": 0.56, "Hf": 0.06, "O": 0.27, "Sr": 0.0, "Zr": 0.11}, "r²SCAN": {"C": 0.56, "Hf": 0.06, "O": 0.27, "Sr": 0.0, "Zr": 0.11}, "PBEsol": {"C": 0.51, "Hf": 0.07, "O": 0.3, "Sr": 0.0, "Zr": 0.12}}, "isotopes": {"¹³C": {"I": "1/2", "γ/2π_MHz/T": 10.708, "natural_abundance_percent": 1.07, "tests_on_radicals": {"with s-like spin": {"all_electron_a_in_HSE06_MHz": 288, "VASP's_error_percent": {"HSE06": 1, "r²SCAN": 9, "PBEsol": 5}}, "with pure p spin": {"all_electron_a_in_HSE06_MHz": 83.2, "VASP's_error_percent": {"HSE06": 5, "r²SCAN": 40, "PBEsol": 19}}, "VASP's_error_in_b_in_HSE06_percent": 3}}, "⁸⁷Sr": {"I": "9/2", "γ/2π_MHz/T": -1.851, "Q_barn": 0.305, "natural_abundance_percent": 7.0, "tests_on_radicals": {"with s-like spin": {"all_electron_a_in_HSE06_MHz": -405, "VASP's_error_percent": {"HSE06": -2, "r²SCAN": 24, "PBEsol": -1}}, "VASP's_error_in_b_in_HSE06_percent": 8}}, "⁹¹Zr": {"I": "5/2", "γ/2π_MHz/T": -3.975, "Q_barn": -0.176, "natural_abundance_percent": 11.22, "tests_on_radicals": {"with pure d spin": {"all_electron_a_in_HSE06_MHz": 241, "VASP's_error_percent": {"HSE06": 16, "r²SCAN": 58}}, "with s-like spin": {"all_electron_a_in_HSE06_MHz": -255, "VASP's_error_percent": {"HSE06": -12, "r²SCAN": -9, "PBEsol": -10}}, "VASP's_error_in_b_in_HSE06_percent": 0}}, "¹⁷O": {"I": "5/2", "γ/2π_MHz/T": -5.774, "Q_barn": -0.0256, "natural_abundance_percent": 0.038, "tests_on_radicals": {"with s-like spin": {"all_electron_a_in_HSE06_MHz": -275, "VASP's_error_percent": {"HSE06": 3, "r²SCAN": 15, "PBEsol": 6}}, "with pure p spin": {"all_electron_a_in_HSE06_MHz": -58.8, "VASP's_error_percent": {"HSE06": 5, "r²SCAN": 69, "PBEsol": 19}}, "VASP's_error_in_b_in_HSE06_percent": 2}}, "¹⁷⁷Hf": {"I": "7/2", "γ/2π_MHz/T": 1.728, "Q_barn": 3.37, "natural_abundance_percent": 18.6, "tests_on_radicals": {"with pure d spin": "none", "with s-like spin": {"all_electron_a_in_HSE06_MHz": 511, "VASP's_error_percent": {"HSE06": 10, "r²SCAN": 10, "PBEsol": 12}}, "VASP's_error_in_b_in_HSE06_percent": -7}}}, "about_the_shells": "No symmetry was imposed on the runs. The approximate point group has those of the crystal's operations that keep the nearby atoms within 0.07 Å (0.2 Å in a flexible network, if its bonds match), and the main spins and their couplings within 15%, in HSE06 or on a mesh if one was run. Spins and tensors are averaged over it, since the supercell and its k-point often have less symmetry than the defect. Where they split like nuclei by more than that, the group found is too low. A shell is the nuclei of one element that lie about as far from the defect's middle and whose principal values match within about 5% of the largest, by symmetry or by chance. Its values are their mean, and its place, neighbours and axis are those of one of them. Only the defect's own atoms, those with the most spin and the most strongly coupled are given, and none that lies nearly as close to the defect's image in the next cell. The values are for one frozen structure, whose spin can be gathered on fewer atoms than ESR finds. A real centre that hops or tunnels between like distortions shows their average, and one on another of the host's sites may differ.", "approximate_point_group": "C1", "shells": [{"nucleus": "¹³C", "count": 1, "role": "the defect's own and the one with the most spin in HSE06", "place_Å": "0.18 -1.44 -0.19", "neighbours": "2 O at 1.38 to 1.39 Å, 1 Zr at 2.28 Å and 2 Hf at 2.36 to 2.75 Å", "spin_on_each_atom": {"HSE06": 0.564, "DD-PBE0": 0.557, "r²SCAN": 0.56, "PBEsol": 0.506}, "spin_in_its_sphere_in_HSE06": {"s": 0.021, "p": 0.312}, "isotropic_a_MHz": {"HSE06": 74.1, "DD-PBE0": 69.8, "r²SCAN": 126, "PBEsol": 52.4}, "core's_part_of_a_in_HSE06_MHz": -70.3, "axial_b_MHz": {"HSE06": 62.7, "DD-PBE0": 61.9, "r²SCAN": 65.2, "PBEsol": 55.0}, "principal_values_in_HSE06_MHz": [199, 13.2, 9.69], "axis_of_b_in_HSE06": "0.16 0.23 0.96"}, {"nucleus": "⁸⁷Sr", "count": 1, "role": "the defect's own", "place_Å": "-0.66 1.42 0.74", "from_the_nearest_atom_with_the_most_spin_Å": 3.13, "neighbours": "7 O at 2.26 to 3.08 Å", "spin_on_each_atom": {"HSE06": -0.001, "DD-PBE0": -0.001, "r²SCAN": -0.002, "PBEsol": -0.001}, "spin_in_its_sphere_in_HSE06": {"d": -0.001}, "isotropic_a_MHz": {"HSE06": 0.57, "DD-PBE0": 0.54, "r²SCAN": 1.03, "PBEsol": 0.4}, "axial_b_MHz": {"HSE06": -0.07, "DD-PBE0": -0.07, "r²SCAN": -0.08, "PBEsol": -0.08}, "principal_values_in_HSE06_MHz": [0.68, 0.61, 0.43], "axis_of_b_in_HSE06": "0.29 0.93 0.22", "quadrupole_coupling_eQVzz/h_MHz": {"HSE06": 103, "DD-PBE0": 103, "r²SCAN": 105, "PBEsol": 97.8}, "η_in_HSE06": 0.54}, {"nucleus": "⁹¹Zr", "count": 1, "place_Å": "-1.03 -1.00 -2.08", "from_the_nearest_atom_with_the_most_spin_Å": 2.28, "neighbours": "6 O at 2.03 to 2.31 Å and 1 C at 2.28 Å", "spin_on_each_atom": {"HSE06": 0.094, "DD-PBE0": 0.094, "r²SCAN": 0.093, "PBEsol": 0.097}, "spin_in_its_sphere_in_HSE06": {"s": 0.011, "p": 0.006, "d": 0.063, "f": 0.002}, "isotropic_a_MHz": {"HSE06": -22.2, "DD-PBE0": -19.6, "r²SCAN": -21.4, "PBEsol": -16.1}, "axial_b_MHz": {"HSE06": -12.3, "DD-PBE0": -12.2, "r²SCAN": -11.8, "PBEsol": -11.9}, "principal_values_in_HSE06_MHz": [-46.7, -12.4, -7.4], "axis_of_b_in_HSE06": "0.85 -0.01 0.53", "quadrupole_coupling_eQVzz/h_MHz": {"HSE06": 64.0, "DD-PBE0": 63.9, "r²SCAN": 62.7, "PBEsol": 62.7}, "η_in_HSE06": 0.68}, {"nucleus": "¹⁷O", "count": 1, "place_Å": "1.08 -2.50 -0.07", "from_the_nearest_atom_with_the_most_spin_Å": 1.39, "neighbours": "1 C at 1.39 Å, 2 Hf at 2.18 to 2.34 Å and 1 Zr at 2.31 Å", "spin_on_each_atom": {"HSE06": 0.086, "DD-PBE0": 0.087, "r²SCAN": 0.084, "PBEsol": 0.089}, "spin_in_its_sphere_in_HSE06": {"s": 0.001, "p": 0.055}, "isotropic_a_MHz": {"HSE06": -10.8, "DD-PBE0": -10.0, "r²SCAN": -19.1, "PBEsol": -5.27}, "core's_part_of_a_in_HSE06_MHz": 10.4, "axial_b_MHz": {"HSE06": -14.7, "DD-PBE0": -14.6, "r²SCAN": -13.9, "PBEsol": -14.1}, "principal_values_in_HSE06_MHz": [-40.1, 4.83, 2.83], "axis_of_b_in_HSE06": "-0.05 0.38 0.92", "quadrupole_coupling_eQVzz/h_MHz": {"HSE06": -6.69, "DD-PBE0": -6.65, "r²SCAN": -6.69, "PBEsol": -6.18}, "η_in_HSE06": 0.35}, {"nucleus": "¹⁷O", "count": 1, "place_Å": "-1.08 -1.96 0.03", "from_the_nearest_atom_with_the_most_spin_Å": 1.38, "neighbours": "1 C at 1.38 Å, 2 Hf at 2.14 to 2.56 Å and 1 Zr at 2.31 Å", "spin_on_each_atom": {"HSE06": 0.09, "DD-PBE0": 0.091, "r²SCAN": 0.086, "PBEsol": 0.092}, "spin_in_its_sphere_in_HSE06": {"s": 0.001, "p": 0.058}, "isotropic_a_MHz": {"HSE06": -8.89, "DD-PBE0": -8.01, "r²SCAN": -17.6, "PBEsol": -2.98}, "core's_part_of_a_in_HSE06_MHz": 11.0, "axial_b_MHz": {"HSE06": -15.4, "DD-PBE0": -15.3, "r²SCAN": -14.2, "PBEsol": -14.5}, "principal_values_in_HSE06_MHz": [-39.6, 7.25, 5.69], "axis_of_b_in_HSE06": "-0.12 0.14 0.98", "quadrupole_coupling_eQVzz/h_MHz": {"HSE06": -6.76, "DD-PBE0": -6.71, "r²SCAN": -6.77, "PBEsol": -6.19}, "η_in_HSE06": 0.49}, {"nucleus": "¹⁷O", "count": 1, "place_Å": "0.79 -0.01 2.11", "from_the_nearest_atom_with_the_most_spin_Å": 2.78, "neighbours": "1 Hf at 2.06 Å, 2 Zr at 2.11 to 2.26 Å and 1 Sr at 2.45 Å", "spin_on_each_atom": {"HSE06": 0.035, "DD-PBE0": 0.036, "r²SCAN": 0.037, "PBEsol": 0.04}, "spin_in_its_sphere_in_HSE06": {"s": 0.002, "p": 0.024}, "isotropic_a_MHz": {"HSE06": -15.8, "DD-PBE0": -15.5, "r²SCAN": -18.2, "PBEsol": -13.7}, "core's_part_of_a_in_HSE06_MHz": 3.9, "axial_b_MHz": {"HSE06": -5.15, "DD-PBE0": -5.21, "r²SCAN": -5.51, "PBEsol": -5.55}, "principal_values_in_HSE06_MHz": [-26.1, -10.8, -10.6], "axis_of_b_in_HSE06": "0.45 0.43 0.78", "quadrupole_coupling_eQVzz/h_MHz": {"HSE06": 1.57, "DD-PBE0": 1.55, "r²SCAN": 1.51, "PBEsol": 1.4}, "η_in_HSE06": 0.94}, {"nucleus": "⁹¹Zr", "count": 1, "place_Å": "1.75 -3.72 -1.92", "from_the_nearest_atom_with_the_most_spin_Å": 3.26, "neighbours": "7 O at 2.01 to 2.31 Å", "spin_on_each_atom": {"HSE06": 0.012, "DD-PBE0": 0.012, "r²SCAN": 0.013, "PBEsol": 0.015}, "spin_in_its_sphere_in_HSE06": {"s": 0.003, "p": 0.001, "d": 0.007}, "isotropic_a_MHz": {"HSE06": -19.4, "DD-PBE0": -19.6, "r²SCAN": -18.5, "PBEsol": -23.7}, "axial_b_MHz": {"HSE06": -2.07, "DD-PBE0": -2.11, "r²SCAN": -2.0, "PBEsol": -2.34}, "principal_values_in_HSE06_MHz": [-23.5, -17.6, -16.9], "axis_of_b_in_HSE06": "-0.36 0.72 0.59", "quadrupole_coupling_eQVzz/h_MHz": {"HSE06": -42.1, "DD-PBE0": -42.1, "r²SCAN": -41.4, "PBEsol": -41.8}, "η_in_HSE06": 0.23}, {"nucleus": "¹⁷⁷Hf", "count": 1, "place_Å": "2.20 -0.92 0.91", "from_the_nearest_atom_with_the_most_spin_Å": 2.36, "neighbours": "6 O at 2.04 to 2.18 Å and 1 C at 2.36 Å", "spin_on_each_atom": {"HSE06": 0.051, "DD-PBE0": 0.051, "r²SCAN": 0.049, "PBEsol": 0.056}, "spin_in_its_sphere_in_HSE06": {"p": 0.002, "d": 0.044}, "isotropic_a_MHz": {"HSE06": 3.87, "DD-PBE0": 4.21, "r²SCAN": 0.2}, "axial_b_MHz": {"HSE06": 4.05, "DD-PBE0": 4.07, "r²SCAN": 3.59, "PBEsol": 3.87}, "principal_values_in_HSE06_MHz": [12.0, -1.5, 1.14], "axis_of_b_in_HSE06": "0.87 -0.30 0.39"}], "agreement_between_methods": {"about": "Each is against HSE06. The overlap is 1 − Σ|s − s′|/Σ(|s| + |s′|) over all atoms, and is 1 where their spins are the same. The counts and the mean are over the shells above that have a principal value of 5 MHz or more in HSE06, and the mean is of the changes' sizes, in the principal value whose axis lies nearest to that of HSE06's largest. DD-PBE0 has nearly HSE06's share of exact exchange in this host, so their agreement is little test.", "DD-PBE0": {"overlap_of_the_atoms'_spins": 0.99, "shells_with_the_same_sign_of_a": "7 of 7", "same_strongest_shell": true, "mean_change_in_the_largest_principal_value_percent": 3}, "r²SCAN": {"overlap_of_the_atoms'_spins": 0.99, "shells_with_the_same_sign_of_a": "7 of 7", "same_strongest_shell": true, "mean_change_in_the_largest_principal_value_percent": 17}, "PBEsol": {"overlap_of_the_atoms'_spins": 0.94, "shells_with_the_same_sign_of_a": "7 of 7", "same_strongest_shell": true, "mean_change_in_the_largest_principal_value_percent": 14}}, "host_crystal": {"space_group": "Pc", "primitive_cell_Å": ["0.0000 5.0511 0.0000", "-0.0077 0.0000 5.0781", "5.2654 0.0000 -0.0080"], "supercell_matrix": [[-2, 1, -1], [1, -2, -1], [-1, -2, 1]], "nearest_image_Å": 12.5}, "run_times": ["a rough start in PBEsol or PBEsol+U, an HSE06 relaxation, and the couplings in HSE06 and then in the three other methods, in VASP (144 atoms): 13,025 s on 16 vCPUs (AMD EPYC)."]}